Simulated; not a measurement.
{"step": "Si• + H₂ → Si–H + H", "site": "a dangling bond on Si, backed by three Si (a centre of the Pb family)", "place": "1.2 Å into the Si from interface 2, Si(001) under SiO₂", "stack": "SiO₂ on Si(001) (model 2)", "series": ["the step X• + H₂ → X–H + H (X is the site's own atom), at the dangling bonds in a stack of SiO₂ on Si(001) (model 2)"], "model": "The clean cell has 257 atoms and is 12.2 × 12.2 Å in the plane. It repeats 18 Å of Si and 12 Å of amorphous SiO₂, with no vacuum. In the plane the Si has r²SCAN's lattice constant (a = 5.444 Å). The film is one small, fully bonded network of about 2.2 g/cm³, which stands in for the glass. The channel's atoms with one, two and three bonds to O number 5, 4 and 3 at interface 1, and 3, 4 and 5 at interface 2. The cell is one of 48 networks that were annealed by switching bonds under a model of springs, with six H atoms on chosen sorts of site. The learned potential PET-MAD relaxed the lowest, and r²SCAN chose among eight for a low energy, a clean gap, a small field in the channel and a usual density. The cell was aged until 47 anneals and pushes with PET-MAD proposed nothing that r²SCAN put 0.01 eV lower. r²SCAN then relaxed its atoms and its period. A real interface has many local structures, and this is only one.", "method": "Plane-wave PAW DFT in our DFT code, with waves that fade out about a cutoff of 510 eV and end at 561, the one k-point (¼, ¼, ¼) and 0.01 eV of Gaussian smearing. A model of springs sketched routes for this step, with its possible partners and the sides from which they meet. A learned potential followed those, and proposed 4 routes. The meta-GGA r²SCAN took a single point at each one's top, and relaxed the ends of each, with all atoms free in a fixed lattice. It ran a climbing-image nudged elastic band of five inner images on 1 of them. The screened hybrid HSE06 then relaxed that route's ends and band again. The values in the double range-separated hybrid HISS and the long-range corrected hybrid LC-ωPBE are single points on HSE06's structures. The values in r²SCAN+rVV10 and the GGA RPBE are single points on r²SCAN's structures. The periodic images of each stage's fitted dipole are removed by this study's own model of layered dielectrics. Every functional's start, top and end were solved with a search for lower electronic states. This is one step at one site of one model, and another mechanism can be lower. The energies have no vibrations, tunnelling or temperature.", "known_errors": "Against 10 measured activation energies of H₂'s reaction with dangling bonds and of the H's loss, with zero-point terms, HSE06 was 0.35 eV off on average (16% of their size). That missed our marks, but beat predicting no change between like cases. The others' mean misses were: HISS 0.36 eV (17%), r²SCAN 0.39 eV (18%). At the Si and Ge of a channel, its barriers counted from H₂ in the gas were on average 0.33 eV too low (21%), and its energies to free an H atom 0.48 eV too high (18%). Some of the measured barriers count from H₂ dissolved in the oxide, which could move that first error by 0.1 eV (6%) either way. Those are all in Si, SiGe, SiC or SiO₂, and no other material's, passivant's or step's energy was checked. In 162 cases drawn at random, a wider search from another seed found a top over 0.1 eV lower in r²SCAN for 11, by up to 1.05 eV (65% of its barrier). In 124 cases, VASP's r²SCAN barrier on the same structures differed by 0.01 eV on average (0.9%). A site alone was relaxed once from the clean stack's structure, with no search for lower forms. ", "notes": ["In HSE06 and r²SCAN the H that is given off ends bonded to Si8 and Si13, and not as a free atom."], "conventions": "The reaction energy is the end's less the start's. Each is this route's own local minimum, with the reactants or the products side by side, and their lowest form can lie well under it. Atoms keep their numbers in the clean stack, but for added ones and the site's own H, which follow those, and z runs across the layers. Each near atom is given in one periodic image, so a bond may cross the cell's edge. An IAO charge is an atom's charge in our DFT code's intrinsic atomic orbitals.", "bonds_in_HSE06": {"broken": ["Si8–Si13", "H258–H259"], "formed": ["Si4–H258", "Si8–H259", "Si13–H259"]}, "barrier_eV": {"HSE06": 0.47, "HISS": 0.63, "LC-ωPBE": 0.77, "r²SCAN": 0.44, "r²SCAN+rVV10": 0.45, "RPBE": 0.34}, "reverse_barrier_eV": {"HSE06": 0.6, "HISS": 0.76, "LC-ωPBE": 0.87, "r²SCAN": 0.55, "r²SCAN+rVV10": 0.53, "RPBE": 0.44}, "reaction_energy_eV": {"HSE06": -0.13, "HISS": -0.14, "LC-ωPBE": -0.1, "r²SCAN": -0.11, "r²SCAN+rVV10": -0.08, "RPBE": -0.1}, "eV over the neutral dangling bond alone and H₂ in the gas": {"start": {"HSE06": 0.36, "HISS": 0.31, "LC-ωPBE": 0.35, "r²SCAN": 0.29, "r²SCAN+rVV10": 0.2, "RPBE": 0.62}, "top": {"HSE06": 0.83, "HISS": 0.94, "LC-ωPBE": 1.11, "r²SCAN": 0.73, "r²SCAN+rVV10": 0.65, "RPBE": 0.95}, "end": {"HSE06": 0.23, "HISS": 0.18, "LC-ωPBE": 0.24, "r²SCAN": 0.18, "r²SCAN+rVV10": 0.12, "RPBE": 0.51}}, "eV over the neutral passivated site alone and a free H atom": {"start": {"HSE06": -0.77, "HISS": -0.76, "LC-ωPBE": -0.66, "r²SCAN": -0.96, "r²SCAN+rVV10": -1.03, "RPBE": -0.74}, "top": {"HSE06": -0.3, "HISS": -0.13, "LC-ωPBE": 0.1, "r²SCAN": -0.53, "r²SCAN+rVV10": -0.58, "RPBE": -0.4}, "end": {"HSE06": -0.9, "HISS": -0.89, "LC-ωPBE": -0.77, "r²SCAN": -1.07, "r²SCAN+rVV10": -1.11, "RPBE": -0.85}}, "reaction_energy_between_the_separated_parts_eV": {"HSE06": 1.13, "HISS": 1.07, "LC-ωPBE": 1.01, "r²SCAN": 1.26, "r²SCAN+rVV10": 1.23, "RPBE": 1.36}, "agreement_of_the_functionals": {"spread_of_the_barrier": "0.43 eV, or 91% of HSE06's barrier", "all_give_the_reaction_energy_one_sign": true}, "paths": {"HSE06": {"distance_along_it_angstrom": [0.0, 1.33, 2.67, 4.1, 5.13, 6.23, 7.5], "uncorrected_energy_eV": [0.0, 0.03, 0.12, 0.47, 0.08, 0.15, -0.13], "lengths_angstrom": {"Si4–H258": [2.8, 2.83, 2.25, 1.71, 1.48, 1.48, 1.49], "Si8–Si13": [2.43, 2.43, 2.44, 2.44, 2.46, 2.88, 3.36], "Si8–H259": [3.7, 3.47, 2.84, 2.28, 2.59, 2.08, 1.53], "Si13–H259": [4.02, 3.55, 2.86, 1.93, 1.54, 1.51, 1.84], "H258–H259": [0.74, 0.74, 0.75, 0.91, 2.0, 1.74, 2.46]}}, "r²SCAN": {"distance_along_it_angstrom": [0.0, 1.04, 1.84, 2.97, 3.97, 4.88, 6.46], "uncorrected_energy_eV": [0.0, 0.03, 0.05, 0.21, 0.44, 0.16, -0.11], "lengths_angstrom": {"Si4–H258": [2.85, 2.83, 2.44, 2.16, 1.75, 1.48, 1.49], "Si8–Si13": [2.43, 2.44, 2.44, 2.44, 2.44, 2.6, 3.34], "Si8–H259": [3.7, 3.48, 3.19, 2.62, 2.3, 2.19, 1.54], "Si13–H259": [4.03, 3.64, 3.32, 2.59, 1.94, 1.53, 1.81], "H258–H259": [0.74, 0.74, 0.74, 0.76, 0.89, 1.68, 2.45]}}}, "hydrogen's_vibrations_in_r²SCAN": {"moving_atoms_with_all_others_held": ["H258", "H259"], "harmonic_modes_per_cm": {"start": [252, 272, 368, 448, 588, 4419], "top": ["373i", 462, 772, 798, 1143, 1795], "end": [618, 632, 734, 764, 1630, 2170], "H₂ in the gas": [4437]}, "zero_point_energy_to_add_eV": {"barrier": {"H": -0.085, "D": -0.06}, "top_over_H₂_in_the_gas": {"H": 0.03, "D": 0.02}, "reverse_barrier": {"H": -0.098, "D": -0.069}, "reaction_energy": {"H": 0.012, "D": 0.009}}}, "rates": {"about": "Estimates as (kT/h) exp(−barrier/kT), with any zero-point term above, and with no entropy or tunnelling. They are for atoms that already lie as at that end, so the supply of a reactant isn't in them. A barrier under 0.15 eV has none, nor has a path with no top between its ends, or an end that is held or that lies over a dip. The isotope ratio is from the harmonic partition functions of the modes above. An error of 0.1 eV is a factor of 18 at 125 °C, and of 6 at 400 °C.", "forward at 125 °C": {"log10_per_second": {"HSE06": 8.0, "HISS": 6.0, "LC-ωPBE": 4.2, "r²SCAN": 8.4, "r²SCAN+rVV10": 8.3, "RPBE": 9.7}, "spread_in_decades": 5.5, "rate_over_that_with_D_for_every_moving_H": 3.6}, "forward at 400 °C": {"log10_per_second": {"HSE06": 10.3, "HISS": 9.1, "LC-ωPBE": 8.0, "r²SCAN": 10.5, "r²SCAN+rVV10": 10.4, "RPBE": 11.2}, "spread_in_decades": 3.2, "rate_over_that_with_D_for_every_moving_H": 2.6}, "reverse at 125 °C": {"log10_per_second": {"HSE06": 6.6, "HISS": 4.5, "LC-ωPBE": 3.1, "r²SCAN": 7.2, "r²SCAN+rVV10": 7.5, "RPBE": 8.6}, "spread_in_decades": 5.5, "rate_over_that_with_D_for_every_moving_H": 2.4}, "reverse at 400 °C": {"log10_per_second": {"HSE06": 9.4, "HISS": 8.2, "LC-ωPBE": 7.4, "r²SCAN": 9.8, "r²SCAN+rVV10": 9.9, "RPBE": 10.6}, "spread_in_decades": 3.2, "rate_over_that_with_D_for_every_moving_H": 1.8}}, "electrons_in_HSE06": {"gap of Si, eV": 1.13, "start": {"iao_charges": {"H258": -0.01, "H259": 0.01, "Si4": -0.11}, "hirshfeld_spins": {"Si4": 0.56}, "localised orbitals over the valence edge of Si": [{"eV": 1.28, "spin": "down", "filling": 0.0, "largest_shares": {"Si4": 0.34}}]}, "top": {"iao_charges": {"H258": -0.02, "H259": -0.02, "Si4": -0.08}, "hirshfeld_spins": {"Si4": 0.26, "H259": 0.12, "Si8": 0.06, "Si30": 0.06}, "localised orbitals over the valence edge of Si": [{"eV": 0.35, "spin": "up", "filling": 1.0, "largest_shares": {"Si4": 0.16, "H259": 0.11, "H258": 0.08, "Si30": 0.07}}, {"eV": 1.23, "spin": "down", "filling": 0.0, "largest_shares": {"Si4": 0.13, "H259": 0.1, "H258": 0.06, "Si8": 0.05}}]}, "end": {"iao_charges": {"H258": -0.09, "H259": -0.17, "Si4": 0.0}, "hirshfeld_spins": {"Si13": 0.34, "Si8": 0.1, "Si24": 0.06}, "localised orbitals over the valence edge of Si": [{"eV": 0.86, "spin": "up", "filling": 1.0, "largest_shares": {"Si13": 0.26, "H259": 0.11, "Si8": 0.06, "Si24": 0.05}}]}}, "ends_in_HSE06": {"start": [{"atom": "H258", "bonds_angstrom": {"H259": 0.742}}, {"atom": "H259", "bonds_angstrom": {"H258": 0.742}}, {"atom": "Si4", "bonds_angstrom": {"Si135": 2.274, "Si15": 2.291, "Si17": 2.297}, "bond_angles_degrees": [100.7, 121.0, 121.1]}], "end": [{"atom": "H258", "bonds_angstrom": {"Si4": 1.487}}, {"atom": "H259", "bonds_angstrom": {"Si8": 1.532, "Si13": 1.839}, "bond_angles_degrees": [172.5]}, {"atom": "Si4", "bonds_angstrom": {"H258": 1.487, "Si135": 2.278, "Si15": 2.316, "Si17": 2.329}, "bond_angles_degrees": [99.3, 105.6, 106.3, 108.6, 117.6, 118.6]}]}, "near_atoms_in_HSE06_angstrom": {"start": {"H259": [0.7, 0.53, -2.16], "H258": [0.52, -0.05, -1.74], "Si13": [-1.39, 0.4, 1.28], "Si8": [-1.62, -1.54, -0.16], "Si4": [2.47, -0.16, 0.27], "O199": [-1.47, -1.18, -1.74], "O181": [-0.44, -2.64, 0.14], "Si24": [0.43, 1.07, 2.66], "O205": [0.23, 2.92, -1.15], "Si15": [2.2, 1.83, 1.36], "Si175": [-2.52, 2.15, 0.2], "Si149": [-1.32, 2.91, -1.65], "O208": [-1.42, 1.82, -2.81], "Si135": [3.26, -0.24, -1.86], "Si12": [0.0, -3.53, 1.44], "H143": [0.42, -0.29, -4.43], "Si124": [-1.81, -1.63, -3.25], "O188": [2.97, 1.01, -2.82], "Si23": [1.84, -2.61, 2.61], "O242": [2.83, -1.61, -2.63], "Si30": [-3.05, -0.11, 2.86], "Si17": [3.64, -1.89, 1.23], "O142": [0.14, 0.61, -4.62], "Si160": [-1.36, 1.05, -4.21], "Si169": [-3.8, -2.49, 0.3], "O228": [-0.52, -2.14, -4.08], "Si145": [-4.65, 1.07, 0.09], "Si129": [3.19, 2.61, -2.77], "Si19": [-4.78, -0.79, 1.49], "O195": [4.87, -0.25, -1.6]}, "top, those over 0.1 Å from the start": {"H259": [0.0, 0.0, 0.0], "H258": [0.85, -0.32, -0.08], "H143": [0.99, 0.73, -3.77], "O188": [2.77, 1.04, -2.83], "O142": [0.28, 0.56, -4.39], "Si160": [-1.25, 1.03, -4.16], "O228": [-0.5, -2.29, -4.06], "O195": [4.85, -0.07, -1.73]}, "end, those over 0.1 Å from the start": {"H259": [-1.48, -0.6, 0.45], "H258": [0.97, -0.71, 0.2], "Si13": [-1.37, 0.81, 1.63], "Si8": [-1.7, -1.85, -0.4], "Si4": [2.36, -0.18, 0.25], "O199": [-1.37, -1.33, -1.9], "O181": [-0.5, -2.85, 0.04], "Si24": [0.55, 1.21, 2.83], "H143": [0.99, 0.76, -3.74], "Si124": [-1.77, -1.7, -3.41], "O188": [2.8, 1.03, -2.82], "O142": [0.27, 0.55, -4.35], "Si160": [-1.25, 1.03, -4.14], "Si169": [-3.87, -2.56, 0.24], "O228": [-0.51, -2.31, -4.2], "O195": [4.82, -0.06, -1.61]}}, "run_times": ["r²SCAN relaxation in our DFT code (257 atoms): 65 s on 16 vCPUs (AMD EPYC).", "r²SCAN single point with a search for lower states in our DFT code, 5 runs (256 to 258 atoms): 113 to 456 s each on 16 vCPUs (AMD EPYC, Intel Xeon).", "sketches of the reaction's routes from a model of springs: 4 s on 2 vCPUs (Intel Xeon).", "searches for saddles and their ends with a learned potential, and not DFT (258 atoms): 64 s on one shared H100.", "r²SCAN single point in our DFT code, 4 runs (258 atoms): 61 to 143 s each on 16 vCPUs (AMD EPYC, Intel Xeon).", "r²SCAN relaxation of a reaction's end in our DFT code, 9 runs (256 to 258 atoms): 136 to 878 s each on 16 vCPUs (AMD EPYC, Intel Xeon).", "r²SCAN elastic band in our DFT code (258 atoms): 2,339 s on 32 vCPUs (Intel Xeon).", "HSE06 relaxation in our DFT code (257 atoms): 22 s on one H200.", "HSE06 single point with a search for lower states in our DFT code, 5 runs (256 to 258 atoms): 30 to 48 s each on one H200.", "HSE06 relaxation of a reaction's end in our DFT code, 3 runs (256 to 258 atoms): 19 to 23 s each on one H200.", "HSE06 elastic band in our DFT code (258 atoms): 220 s on one H200.", "HISS single point with a search for lower states in our DFT code, 5 runs (256 to 258 atoms): 45 to 58 s each on one H200.", "RPBE single point with a search for lower states in our DFT code, 5 runs (256 to 258 atoms): 91 to 253 s each on 16 vCPUs (AMD EPYC, Intel Xeon).", "r²SCAN+rVV10 single point with a search for lower states in our DFT code, 5 runs (256 to 258 atoms): 157 to 415 s each on 16 vCPUs (AMD EPYC, Intel Xeon).", "LC-ωPBE single point with a search for lower states in our DFT code, 5 runs (256 to 258 atoms): 87 to 117 s each on one H200.", "r²SCAN displacements of hydrogen in our DFT code, 3 runs (258 atoms): 436 to 834 s each on 16 vCPUs (AMD EPYC, Intel Xeon)."]}